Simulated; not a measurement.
{"formula": "Mn6FeIr", "space_group": "P4/mmm", "property": "Bader charges", "method": {"name": "r²SCAN, with Bader's analysis of the density", "program": "our DFT code", "known_error": "In our tests on over 100 crystals, our DFT code's and VASP's mean charges of an element differed by 0.01 e in the median, and by about 0.3 e at most, in perchlorates, where our DFT code's match a calculation with all the electrons."}, "notes": ["A Bader charge is not an oxidation state: in a salt it's usually smaller, and in an alloy it also counts how the atoms share the space.", "Our own script averages the atoms' charges, and gives any maximum of the density on a bond between two like atoms of a non-metal or metalloid to those atoms.", "Electrons between the atoms, as in an electride, count as an atom's unless the density has a maximum there.", "The values leave out spin–orbit coupling.", "The remaining notes are on the crystal's structure and ground state.", "r²SCAN puts the magnetic metals Cr, Fe and Co too low in energy beside many of their compounds, so one that has been made can seem unstable, most of all where that element is among its competing phases.", "A non-collinear magnetic order, of which none was calculated, may be lower.", "r²SCAN can give a metal moments that are too large, or that the real one lacks, and can choose the wrong order.", "r²SCAN's large moments on Mn made several metals' volumes over 5% too large in our tests."], "caution": "The crystal's structure or ground state is in some doubt; see the notes after the results.", "values": {"mean_charges_e": {"Mn": 0.32, "Fe": -0.31, "Ir": -1.6}, "mean_basin_volumes_Å3": {"Mn": 12.3, "Fe": 14.2, "Ir": 20.9}}, "structure": {"cell": {"a": 5.316, "c": 3.861}, "sites": [["Mn", "2e", 0, 0.5, 0.5], ["Mn", "4j", 0.2502, 0.2502, 0], ["Fe", "1b", 0, 0, 0.5], ["Ir", "1d", 0.5, 0.5, 0.5]], "relaxed_in": "r²SCAN", "starting_structure": "a calculated one from the Alexandria database"}, "ground_state": {"method": "r²SCAN", "program": "our DFT code", "energy_above_hull_meV_per_atom": 23, "magnetic_order": "ferrimagnetic"}, "notes_on_the_results": {"notes": ["The remaining notes are on the crystal's structure and ground state.", "In its magnetic order, a distortion strains the crystal by up to 2.6% and shifts atoms by up to 0.03 Å, which is averaged out in the structure that is given."]}, "run_times": {"this_property": ["Our DFT code, r²SCAN single point with Bader charges (8 atoms, 784 k-points, spin-polarised): 36 s on 16 vCPUs (AMD EPYC)."]}}